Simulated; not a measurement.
{"formula": "OsI2F2", "space_group": "Cmmm", "property": "effective masses", "method": {"name": "r²SCAN+rVV10 without spin–orbit coupling or phonons, as the bare bands' conductivity masses, averaged over each edge's carriers at 300 K", "program": "The DFT code and BoltzTraP2 26.3.1"}, "notes": ["A carrier's mass is the harmonic mean over directions.", "The distance to the next band is the least at one k-point, among the states within 0.1 eV of the edge.", "Spin–orbit coupling on its heavy atoms can change the masses markedly.", "The moments are held in their order, which a real crystal may have lost at 300 K. Another order, even of nearly the same energy, can halve or double a heavy mass.", "The remaining notes are on the crystal's structure and ground state.", "Without a U, the gap in r²SCAN+rVV10 of a compound with moments on an open d shell can be several times too narrow.", "The magnetic orders were compared without spin–orbit coupling, which is strong on Os, and can change which is lowest.", "r²SCAN+rVV10 can choose the wrong magnetic order, or give one to a crystal that really has none."], "caution": "Some of these results are doubtful; see the notes after them.", "values": {"electron_mass_mₑ": 3.0, "electron_masses_by_direction_mₑ": {"along b": 1.4, "along a": 4.5, "along c": 21}, "electron_density_of_states_mass_mₑ": 3.9, "effective_density_of_conduction_states_at_300_K_per_cm3": 1.9e+20, "distance_to_the_next_conduction_band_of_its_spin_eV": 0.17, "hole_mass_mₑ": 0.65, "hole_masses_by_direction_mₑ": {"along a": 0.48, "along b": 0.75, "along c": 0.84}, "hole_density_of_states_mass_mₑ": 0.64, "effective_density_of_valence_states_at_300_K_per_cm3": 1.3e+19, "distance_to_the_next_valence_band_of_its_spin_eV": 0.59}, "structure": {"cell": {"a": 7.823, "b": 7.543, "c": 3.955}, "sites": [["Os", "2a", 0, 0, 0], ["I", "4j", 0, 0.2401, 0.5], ["F", "4g", 0.2441, 0, 0]], "relaxed_in": "r²SCAN+rVV10", "starting_structure": "a calculated one from the Open Quantum Materials Database"}, "ground_state": {"method": "r²SCAN+rVV10", "program": "dft", "energy_above_hull_meV_per_atom": 0, "magnetic_order": "antiferromagnetic"}, "notes_on_the_results": {"notes": ["The gap of these bands, 0.77 eV, is well under HSE06's, 1.66, so their edges may be other states than the real ones, or have other shapes.", "The magnetic cell is twice as large as the crystal's primitive cell. That folds the bands, so the next band can be the same one, brought from another wavevector.", "The remaining notes are on the crystal's structure and ground state.", "A non-collinear magnetic order, of which none was calculated, is likely to be lower.", "By the formula's charges, its Os has four 5d electrons, and in an octahedron spin–orbit coupling usually leaves such an ion with no moment (J = 0). So the real crystal may well have no moments on Os, and no order of them. In our tests K₂OsBr₆ and Ba₂YIrO₆ kept their moments even with the coupling, though both are really non-magnetic (Warzanowski et al., doi:10.1103/PhysRevB.108.125120, 2023; and Hammerath et al., arXiv:1707.06027, 2017)."], "on_the_method": {"known_error": "We have no test on magnets or on bands as narrow as its electrons', whose masses depend strongly on the functional, and whose real carriers often hop as small polarons."}}, "run_times": {"this_property": ["r²SCAN+rVV10 single point with band energies, 5 runs (10 atoms, 150 k-points, spin-polarised): from 9 s (bands at 50 k-points) to 29 s (bands at 320 k-points) on 16 vCPUs, summing to 99 s.", "BoltzTraP2, band interpolation and Boltzmann transport (10 atoms, 8 bands, 448 irreducible k-points): 5 s on 4 vCPUs (Intel Xeon).", "Together these used 27 vCPU-minutes."]}}